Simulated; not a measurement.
{"formula": "TbScO3", "space_group": "Pnma", "property": "relaxed structure and ground state", "method": {"name": "BLYP", "program": "our DFT code", "in_general": "The crystal is relaxed with density functional theory in our DFT code, a plane-wave PAW code, using BLYP, a GGA functional, with spin. DFT starts from a learned potential's guess (PET-MAD or PET-OMat) where that lies near the starting structure, and from the starting structure too where the guess goes far. A few collinear magnetic orders are tried wherever a moment survives, and the relaxation keeps the starting symmetry unless such an order lowers it. All this is at 0 K, for perfectly ordered crystals, without zero-point energy, spin–orbit coupling, a Hubbard U or long-range dispersion forces.", "caveats": ["Holding 4f in the core can leave false steps in formation energy against La and Lu, which keep it in the valence. We haven't measured them in BLYP. A frozen 4f shell overstates the lanthanides' contraction. In our r²SCAN tests against measured cells, insulators' volumes were typically 2% too large with Pr or Nd and 1 to 2% too small with Dy to Tm, against 0.5% too large with Y, La or Lu.", "Tb's filled 4f level can really lie above the anions' bands, and narrow the gap greatly. Tb₂O₃'s measured optical gap is 3.8 eV (quoted by Gillen et al., arXiv:1208.0503), while in our test HSE06 gave 5.1 with that shell frozen.", "Our PAW files hold the 4f electrons of Tb in the core, as those of a trivalent ion, so its 4f moments and levels are left out unless a method treats that shell by name."]}, "notes": ["Tb is calculated as trivalent, with its 4f electrons held in the core, so their moment and levels are left out. Its PAW file is pslibrary's, regenerated by Quantum ESPRESSO 7.5's atomic code with an added f projector that was set by agreement with VASP.", "Holding 4f in the core can leave false steps in formation energy against La and Lu, which keep it in the valence. We haven't measured them in BLYP. A frozen 4f shell overstates the lanthanides' contraction. In our r²SCAN tests against measured cells, insulators' volumes were typically 2% too large with Pr or Nd and 1 to 2% too small with Dy to Tm, against 0.5% too large with Y, La or Lu. Tb's filled 4f level can really lie above the anions' bands, and narrow the gap greatly. Tb₂O₃'s measured optical gap is 3.8 eV (quoted by Gillen et al., arXiv:1208.0503), while in our test HSE06 gave 5.1 with that shell frozen."], "structure": {"cell": {"a": 5.801, "b": 8.084, "c": 5.52}, "sites": [["Tb", "4c", 0.0607, 0.25, 0.4801], ["Sc", "4a", 0, 0, 0], ["O", "4c", 0.4448, 0.25, 0.628], ["O", "8d", 0.1956, 0.5674, 0.6936]], "relaxed_in": "BLYP", "starting_structure": "a measured one from the Crystallography Open Database", "before_relaxation": {"space_group": "Pnma", "cell": {"a": 5.729, "b": 7.917, "c": 5.465}, "sites": [["Tb", "4c", 0.0595, 0.25, 0.4836], ["Sc", "4a", 0, 0, 0], ["O", "4c", 0.4449, 0.25, 0.6202], ["O", "8d", 0.2007, 0.5564, 0.6918]]}}, "values": {"volume_Å3_per_atom": 12.94, "density_g_per_cm3": 6.46, "formation_energy_eV_per_atom": -3.667, "band_gap_eV": 4.43, "least_direct_gap_eV": 4.43, "magnetic_order_without_4f_moments": "none"}, "measured": ["Measured at an unlisted temperature: a = 5.729 Å, b = 7.917 Å and c = 5.465 Å (Liferovich and Mitchell, Journal of Solid State Chemistry 177, 2188, 2004; COD 1534045). The relaxed volume is 4.4% larger. In the measured cell, the relaxed fractional coordinates put every atom within 0.10 Å of its measured place."], "notes_on_the_results": {"notes": ["Relaxed TbScO₃: space group Pnma, 20 atoms in the primitive cell, 12.94 Å³ per atom, 6.46 g/cm³", "Neighbours: Tb has 8 O (6 at 2.27 to 2.58 and 2 at 2.93 Å) [1 more O at 3.42 Å]. Sc has 6 O (2 at 2.11, 2 at 2.14 and 2 at 2.16 Å) [ScO₆ octahedron, angles 87 to 93°]. O1 has 2 Sc at 2.16 Å and 2 Tb at 2.27 and 2.37 Å. O2 has 2 Sc at 2.11 and 2.14 Å and 3 Tb (1 at 2.30, 1 at 2.58 and 1 at 2.93 Å). The shortest Tb–Sc distance is 3.25 Å and Tb–Tb 3.86 Å.", "Formation energy: −3.667 eV per atom, from hcp Tb (space group P6_3/mmc), hcp Sc (space group P6_3/mmc) and O₂ molecules.", "Magnetism: no moments survive from a start with parallel spins. Tb's 4f moment is left out, since its 4f electrons are held in the core.", "Band gap (BLYP): 4.43 eV, direct, at Γ."]}, "run_times": {"this_calculation": ["Our DFT code, BLYP single point, 2 runs (20 atoms): 10 s (150 k-points) and 11 s (36 k-points, spin-polarised) on 4 vCPUs (AMD EPYC).", "Our DFT code, BLYP relaxation (20 atoms, 36 k-points, 8 steps): 32 s on 4 vCPUs (AMD EPYC).", "Our DFT code, BLYP single point with band energies (20 atoms, 36 k-points, bands at 72 k-points): 10 s on 16 vCPUs (Intel Xeon).", "Our DFT code, BLYP single point with band energies (20 atoms, 36 k-points, bands at 4 k-points): 5 s on 4 vCPUs (AMD EPYC).", "Together these used 6.5 vCPU-minutes."]}}